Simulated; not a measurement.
{"title": "A matched pair for the selective deposition of HfO₂: HfCpCl₃, with SiMe₃(NMe₂) as the inhibitor, on Ru(0001) and on HfO₂", "precursor": "HfCpCl₃ [trichloro(cyclopentadienyl)hafnium]", "inhibitor": "SiMe₃(NMe₂) [(dimethylamino)trimethylsilane]", "co-reactant": "H₂O [water]", "series": ["Selective deposition: each precursor, after SiMe₃(NMe₂) [(dimethylamino)trimethylsilane], on two surfaces. The first is bare Ru(0001), and the second is amorphous HfO₂ with 6.7 OH per nm²", "Selective deposition: HfCpCl₃ [trichloro(cyclopentadienyl)hafnium], after each inhibitor, on two surfaces. The first is bare Ru(0001), and the second is amorphous HfO₂ with 6.7 OH per nm²"], "method": "Plane-wave PAW DFT, on periodic slabs. Learned potentials quenched any glass and proposed the poses and paths, and r²SCAN+rVV10 refined the lowest, so it gives the structures, bond lengths and charges. The other functionals' energies are single points on those structures, with hybrids only where the slab has a gap. A lower pose or path may exist, and only a few sorts of first reaction were searched. On a layer those were up to three sorts at what is left of the surface, and one attack on the inhibitor.", "known_errors": "Such calculations failed our test of whether they predict a measured selectivity. A kinetic rule, which we fixed beforehand, turned their energies into a call of growth on one surface, on the other, or with no selectivity. It was right for 22 of 50 published cases (44%), where always saying “no selectivity” is right for 25. Of the 25 selective cases it got 6 and had 3 backwards, and it called 9 of the other 25 selective. Where all the functionals agreed it was right for 19 of 38. On 24 further cases it got 11, as does that same guess. This tests the slabs, the energies and that rule together, and says nothing of any one energy's accuracy. The simpler comparisons of rates that are given here weren't tested themselves, and neither they nor the methods' agreement should be read as a forecast of whether or where a film grows. Each surface is one small, ideal patch, which is taken to stay as it is. A rate is that of the most reactive site that was found, however scarce, so a face with few such sites can seem as reactive as one with many. Steps, grain boundaries, dirt, later reactions, the precursor's decomposition in the gas and the growth of nuclei are left out, so a ratio of first steps' rates isn't a film's selectivity. This method's transition states missed our check against measurements: r²SCAN+rVV10 put 18 of 19, mostly of small molecules on silicon and metals, lower against the gas than experiments do, and was off by 0.38 eV on average (76% of their mean size, or 3.7 decades in a rate at 250 °C), and rev-vdW-DF2 by 0.30 eV (59%). A second check judged r²SCAN+rVV10's mean errors by pass marks that we fixed beforehand. Its measurements are mostly of small molecules, and its desorptions mostly of weakly bound ones, near 200 K. The 55 free-energy barriers to desorption from metals were 22% off, mostly too high, which passes, but is no better than guessing one value for all (rev-vdW-DF2 was 30% off, mostly too low, and misses). Without Au and Ag r²SCAN+rVV10's error is 32%, which would miss. The 31 on bare oxides and graphite were 18% off, which passes (rev-vdW-DF2 was 29% off, and misses). The 20 prefactors of desorption were 1.5 decades off, mostly too high, which only just passes, but is no better than guessing one value for all. The 16 free-energy barriers to a first reaction on metals were 26% off, mostly too low, which misses (rev-vdW-DF2 was 26% off, mostly too low, and misses). The 14 free-energy barriers to a layer's decomposition on metals were 51% off, mostly too high, which misses, and is no better than guessing one value for all (rev-vdW-DF2 was 50% off, and misses). The worst was four times too high, in a perfect layer that left its fragments no free site, and 3 more layers gave no value. The 10 chances that a precursor reacts at a collision were 4.2 decades off, too high in 8, which misses, and is no better than guessing one value for all (rev-vdW-DF2 was 4.0 decades off, too high in 8, and misses). About half of those references are our estimates from the dose that saturates a face, whereas the calculation is for its best site. The 12 chances that H₂ or CH₄ reacts at a collision with a metal were 1.6 decades off, too high in 12, which passes (rev-vdW-DF2 was 1.0 decades off, too high in 10, and passes). The 43 full layers' densities were 27% off, which misses. On metals the outcome was right for 42 of 43 molecules that react on heating, and 18 of 27 that leave whole, which misses. Another 5 of its slowest cases hadn't ended. No rate was checked for a precursor of Mo, Ru or Hf, on a native oxide, or for any precursor on a layer.", "definitions": "Energies are electronic ones, in eV, with no zero-point term. A binding energy, a top and a reaction energy count from the surface and the molecule apart, and are negative where they lie lower. A reaction's top is its highest saddle, or what stands in for one, and its products may lie higher still. Its barrier is that top above the whole molecule's bound state, as it's given. No barrier was searched between that state and the gas or a path's start, so the desorption barrier is taken as the binding's size. A reaction's values are those of the site where its path was followed, and its product may lie lower at another. A table of the fastest reaction's rates takes each method's own fastest at each temperature. But on a layer each reaction's way in from the gas was followed too, and gives the top where it's the harder step. A layer's loss counts from the intact layer, with any co-reactant apart. It's that of one of the better-held molecules, so a weaker one may go sooner, and the last ones later. A method that has no value for it is given r²SCAN+rVV10's in the fates. Those and the uptakes are a freshly dosed layer's, before any co-reactant. A star marks what is bound to the surface, and ·H a molecule or ligand that has taken up a hydrogen.", "rates": {"about": "Rates are by transition-state theory, from each named method's energies on r²SCAN+rVV10's structures, with a value for each temperature. The spread is the range of the methods' logarithms. rev-vdW-DF2 and optB88-vdW are close kin, so their agreement shows little. Gases are ideal, with their translation, rigid rotation, symmetry number and spin. Calculated vibrations are r²SCAN+rVV10's harmonic ones, of the whole molecule and of the surface's light atoms that it engages. A small imaginary one counts as real, and any under 50 cm⁻¹ is raised to that. Estimated vibrations come from a rule of ours, which turns a gas's rigid motions into soft vibrations and is fitted to calculated ones, so their prefactors are only typical ones. On 919 calculated states, most of them outside that fit, it misses the free energy's thermal part by 12% on average (about 13-fold in a rate at 280 °C), and by far more with bulky ligands, so it's shifted to match a like calculated state where there is one. For a bulky precursor that is bonded or reacting on an insulator's layer, that shift instead comes from fits of ours to how tightly its structure is held, made on about 4,000 calculated states. With each face left out in turn, they miss those states' thermal part by 5% on average (about threefold in a rate at 250 °C). They're less sure in the most crowded states, and at a top that is no saddle. On a conductor's layer the same fits are used, and are less sure, since they were made on insulators. They're corrected there by half of their mean miss on the clean face, for that precursor or else for others. Every site is taken to cover 0.2 nm², to match the calculated one, to ignore its neighbours and to trap each molecule that strikes it while it's empty. Desorption follows from that by detailed balance. “At once” marks a constant over kT/h, about 10¹³ s⁻¹, where this theory fails and no spread is given. A reaction's rate is how fast an unreacted site is converted for good, if that were its only reaction. A product can fall back until its by-product leaves, or until a further step uses it up, which is assumed to take a second. Only the time that a site spends unreacted is counted, so a rate can exceed that step's. A layer's group that leaves as a molecule counts as lost only once it's in the gas. An H atom that splits off an arriving molecule on a metal is assumed not to return. The rate includes the wait for a molecule, so it can't exceed the collisions, and methods that all reach that limit may still differ on the barrier. Tunnelling, other conformers and a weakly bound molecule's free gliding are left out, so the spread isn't the whole error. These are single steps on an ideal face, and not rates of growth.", "celsius": [150, 250, 350], "pressures_Pa": {"precursor": 10, "inhibitor": 100, "co-reactant": 100}}, "surfaces": {"Ru(0001)": {"is": "bare Ru(0001)", "work_function_eV": {"r²SCAN+rVV10": 5.15}}, "HfO₂": {"is": "amorphous HfO₂ with 6.7 OH per nm²", "note": "This is one patch of 1.2 nm² of one glass, whose sites differ from each other and from other patches'.", "slab's_band_edges_from_the_vacuum_eV": {"r²SCAN+rVV10": {"highest_filled": -5.69, "lowest_empty": -1.4}, "HSE06-D3(BJ)": {"highest_filled": -6.39, "lowest_empty": -1.07}}}}, "precursor_on_the_clean_surfaces": {"Ru(0001)": {"cell": "1.01 nm², 64 atoms before the gas, 3×3 k-points and 510 eV", "doubts": ["Some of these results are doubtful; see the notes after them."], "whole_molecule": {"held_by": "4 bonds between its Hf and the face's Ru, 5 bonds between its C and the face's Ru and 2 bonds between its Cl and the face's Ru", "shortest_distances_Å": {"its Hf to the face's Ru": 2.5, "its C to the face's Ru": 2.16, "its Cl to the face's Ru": 2.5}, "its_most_stretched_bond": "Hf–C, by 104%", "bader_charge_of_the_bound_molecule_e": -0.42, "binding_energy_eV": {"r²SCAN+rVV10": -3.56, "rev-vdW-DF2": -3.04, "optB88-vdW": -2.87, "spread": "0.69 eV (19%)"}, "vibrations": "calculated", "desorption": {"log10_prefactor_per_second_at_250_C": 18.8, "log10_rate_constant_per_second": {"r²SCAN+rVV10": [-23.5, -15.4, -9.9], "rev-vdW-DF2": [-17.3, -10.4, -5.7], "optB88-vdW": [-15.3, -8.7, -4.3], "spread": [8.2, 6.7, 5.6]}}}, "fastest_reaction_by_r²SCAN+rVV10_at_250_C": {"equation": "HfCpCl₃ → C₅H₄Cl₃Hf* + H*, by C–H scission", "doubts": ["Some of these results are doubtful; see the notes after them."], "sort": "scission of one of its C–H bonds", "lengths_at_its_top_Å": {"C–H, parting": 1.53}, "bader_charge_of_the_gas's_atoms_at_its_end_e": -0.8, "reaction_energy_eV": {"r²SCAN+rVV10": -3.08, "rev-vdW-DF2": -2.51, "optB88-vdW": -2.27, "spread": "0.81 eV (26%)"}, "vibrations": "calculated", "log10_prefactor_per_second_at_250_C": 13.0, "notes_on_the_results": {"doubts": ["By r²SCAN+rVV10 at 250 °C its H could return within a second, so its rate holds only if that H is carried off.", "Its reaction energy is that of a lower form of the product, to which no way was calculated."]}}, "other_reactions": [{"equation": "HfCpCl₃ → Hf(C₅H₅)Cl₂* + Cl*", "r²SCAN+rVV10": {"reaction_energy_eV": -3.2}, "notes_on_the_results": {"doubts": ["At 250 °C its product mostly falls back."]}}], "notes_on_the_results": {"doubts": ["The bound molecule has a bond far longer than in the gas (Hf–C, by 104%), so it's only loosely called whole. Its binding, and the barriers that count from it, are those of a molecule that has already opened or partly come apart."]}}, "HfO₂": {"cell": "1.19 nm², 105 atoms before the gas, 1×1 k-points and 540 eV", "whole_molecule": {"held_by": "2 bonds between its Hf and the face's O, 1 bond between its Cl and the face's Hf and 2 hydrogen bonds between its Cl and the face's H", "shortest_distances_Å": {"its Hf to the face's O": 2.17, "its Cl to the face's Hf": 2.77, "its Cl to the face's H": 2.26}, "its_most_stretched_bond": "Hf–Cl, by 9%", "bader_charge_of_the_bound_molecule_e": -0.1, "binding_energy_eV": {"r²SCAN+rVV10": -2.4, "rev-vdW-DF2": -1.95, "optB88-vdW": -2.2, "HSE06-D3(BJ)": -2.55, "ωB97M-V": -2.57, "spread": "0.62 eV (26%)"}, "vibrations": "calculated", "desorption": {"log10_prefactor_per_second_at_250_C": 19.2, "log10_rate_constant_per_second": {"r²SCAN+rVV10": [-7.9, -2.7, 0.8], "rev-vdW-DF2": [-2.5, 1.7, 4.5], "optB88-vdW": [-5.5, -0.7, 2.4], "HSE06-D3(BJ)": [-9.7, -4.1, -0.4], "ωB97M-V": [-9.8, -4.3, -0.5], "spread": [7.3, 6.0, 5.0]}}}, "fastest_reaction_by_r²SCAN+rVV10_at_250_C": {"equation": "O–H* + HfCpCl₃ → O–HfCl₃* + CpH", "sort": "exchange of its C₅H₅ with the face's O–H", "lengths_at_its_top_Å": {"O–H, parting": 1.35, "H–C, forming": 1.31, "Hf–O, forming": 1.98}, "reaction_energy_with_the_by_product_in_the_gas_eV": {"r²SCAN+rVV10": -1.42, "rev-vdW-DF2": -1.22, "optB88-vdW": -1.41, "HSE06-D3(BJ)": -1.55, "ωB97M-V": -1.45, "spread": "0.33 eV (23%)"}, "desorption_barrier_of_the_by_product_eV": {"r²SCAN+rVV10": 0.31, "rev-vdW-DF2": 0.17, "optB88-vdW": 0.3, "HSE06-D3(BJ)": 0.27, "ωB97M-V": 0.35, "spread": "0.18 eV (58%)"}, "vibrations": "calculated", "log10_prefactor_per_second_at_250_C": 13.4}, "other_reactions": [{"equation": "HfCpCl₃ → Hf(C₅H₅)Cl₂* + Cl*", "r²SCAN+rVV10": {"reaction_energy_eV": -2.12}, "notes_on_the_results": {"doubts": ["At 250 °C its product mostly falls back."]}}, {"equation": "O–H* + HfCpCl₃ → O–Hf(C₅H₅)Cl₂* + HCl", "doubts": ["Some of these results are doubtful; see the notes after them."], "r²SCAN+rVV10": {"reaction_energy_with_the_by_product_in_the_gas_eV": -1.07}, "notes_on_the_results": {"doubts": ["Its top is a constrained structure, and no saddle."]}}]}}, "inhibitor_on_the_clean_surfaces": {"Ru(0001)": {"cell": "1.01 nm², 64 atoms before the gas, 3×3 k-points and 510 eV", "whole_molecule": {"held_by": "1 bond between its N and the face's Ru", "shortest_distances_Å": {"its N to the face's Ru": 2.35}, "its_most_stretched_bond": "Si–N, by 5%", "bader_charge_of_the_bound_molecule_e": 0.03, "binding_energy_eV": {"r²SCAN+rVV10": -1.45, "rev-vdW-DF2": -1.1, "optB88-vdW": -1.15, "spread": "0.35 eV (24%)"}, "vibrations": "calculated", "desorption": {"log10_prefactor_per_second_at_250_C": 18.7, "log10_rate_constant_per_second": {"r²SCAN+rVV10": [1.7, 5.0, 7.2], "rev-vdW-DF2": [5.9, 8.4, 10.0], "optB88-vdW": [5.3, 7.9, 9.6], "spread": [4.2, 3.4, 2.8]}}}, "fastest_reaction_by_r²SCAN+rVV10_at_250_C": {"equation": "SiMe₃(NMe₂) → C₅H₁₄NSi* + H*, by C–H scission", "doubts": ["Some of these results are doubtful; see the notes after them."], "sort": "scission of one of its C–H bonds", "lengths_at_its_top_Å": {"C–H, parting": 1.45}, "bader_charge_of_the_gas's_atoms_at_its_end_e": -0.6, "reaction_energy_eV": {"r²SCAN+rVV10": -2.25, "rev-vdW-DF2": -1.81, "optB88-vdW": -1.68, "spread": "0.57 eV (25%)"}, "vibrations": "calculated", "log10_prefactor_per_second_at_250_C": 12.0, "notes_on_the_results": {"doubts": ["Its reaction energy is that of a lower form of the product, to which no way was calculated."]}}, "other_reactions": [{"equation": "SiMe₃(NMe₂) → SiMe₃* + NMe₂*", "doubts": ["Some of these results are doubtful; see the notes after them."], "r²SCAN+rVV10": {"reaction_energy_eV": -2.14}, "notes_on_the_results": {"doubts": ["No path was found.", "On its path the molecule comes near its periodic image, so the values include that contact.", "Its reaction energy is that of a lower form of the product, to which no way was calculated."]}}]}, "HfO₂": {"cell": "1.19 nm², 105 atoms before the gas, 1×1 k-points and 540 eV", "whole_molecule": {"held_by": "1 bond between its N and the face's Hf", "shortest_distances_Å": {"its N to the face's Hf": 2.73}, "its_most_stretched_bond": "Si–N, by 4%", "bader_charge_of_the_bound_molecule_e": 0.02, "binding_energy_eV": {"r²SCAN+rVV10": -1.17, "rev-vdW-DF2": -0.89, "optB88-vdW": -1.18, "HSE06-D3(BJ)": -1.27, "ωB97M-V": -1.31, "spread": "0.42 eV (36%)"}, "vibrations": "calculated", "desorption": {"log10_prefactor_per_second_at_250_C": 19.3, "log10_rate_constant_per_second": {"r²SCAN+rVV10": [6.9, 9.3, 10.9], "rev-vdW-DF2": [10.4, 12.1, "at once"], "optB88-vdW": [6.9, 9.3, 10.9], "HSE06-D3(BJ)": [5.8, 8.4, 10.1], "ωB97M-V": [5.3, 8.0, 9.8], "spread": [5.1, 4.1, null]}}}, "fastest_reaction_by_r²SCAN+rVV10_at_250_C": {"equation": "O–H* + SiMe₃(NMe₂) → O–SiMe₃* + HNMe₂", "sort": "exchange of its NMe₂ with the face's O–H", "lengths_at_its_top_Å": {"O–H, parting": 1.67, "Si–O, forming": 1.85}, "reaction_energy_with_the_by_product_in_the_gas_eV": {"r²SCAN+rVV10": -0.96, "rev-vdW-DF2": -0.85, "optB88-vdW": -0.94, "HSE06-D3(BJ)": -1.02, "ωB97M-V": -0.95, "spread": "0.17 eV (18%)"}, "desorption_barrier_of_the_by_product_eV": {"r²SCAN+rVV10": 0.95, "rev-vdW-DF2": 0.84, "optB88-vdW": 1.01, "HSE06-D3(BJ)": 0.97, "ωB97M-V": 0.93, "spread": "0.17 eV (18%)"}, "vibrations": "calculated", "log10_prefactor_per_second_at_250_C": 11.8}, "other_reactions": [{"equation": "SiMe₃(NMe₂) → SiMe₃* + NMe₂*, with further changes of bonds", "doubts": ["Some of these results are doubtful; see the notes after them."], "r²SCAN+rVV10": {"reaction_energy_eV": -1.41}, "notes_on_the_results": {"doubts": ["Bonds other than its own changed too, and the energies include that.", "Its reaction energy is that of a lower form of the product, to which no way was calculated."]}}]}}, "inhibitor_layers": {"Ru(0001)": {"form": "a layer of SiC₅H₁₄N from SiMe₃(NMe₂), held by C–Ru and N–Ru bonds (SiMe₃(NMe₂) → SiC₅H₁₄N* + ½ H₂)", "molecules_in_the_cell": 3, "molecules_per_nm2": 1.9, "height_Å": 5.4, "bonds_to_the_face": {"C–Ru": {"for_each_molecule": 3.0, "mean_Å": 2.33}, "N–Ru": {"for_each_molecule": 1.0, "mean_Å": 2.34}}, "share_of_the_face_hidden_from_above": 0.8, "widest_opening_from_above_Å": 1.8, "widest_opening_with_one_missing_Å": 7.6, "energy_of_adding_the_first_eV": {"r²SCAN+rVV10": -1.65, "rev-vdW-DF2": -1.35, "optB88-vdW": -1.29, "spread": "0.36 eV (22%)"}, "loss_by_heat": {"equation": "C₅H₁₄NSi* → CH₂* + C₄H₁₂NSi*", "doubts": ["Only the scission of one of each molecule's Si–C bonds was searched. Its other bonds may part far sooner.", "Some of these results are doubtful; see the notes after them."], "reaction_energy_eV": {"r²SCAN+rVV10": -0.73, "rev-vdW-DF2": -0.68, "optB88-vdW": -0.59, "spread": "0.14 eV (19%)"}, "vibrations": "calculated and estimated", "log10_rate_of_crossing_its_top_per_molecule_per_second": {"r²SCAN+rVV10": [10.1, 10.6, 11.0], "rev-vdW-DF2": [10.3, 10.8, 11.1], "optB88-vdW": [9.4, 10.1, 10.5], "spread": [0.9, 0.7, 0.6]}, "notes_on_the_results": {"doubts": ["By r²SCAN+rVV10 at 250 °C its product mostly falls back, so its rate of crossing is an upper limit on its decomposing by this path.", "Another proposed path, which might be lower, came to nothing in DFT.", "In C₅H₁₄NSi* → CH₂* + C₄H₁₂NSi* nothing was followed to the gas. Its products were reached by no joined path, and may still lie far above their lowest places. So the molecule may decompose nearly as fast as it crosses that top.", "Its reaction energy is that of a lower form of the product, to which no way was calculated."]}}, "loss_by_H₂O": {"equation": "C₅H₁₄NSi* + H₂O → SiMe₃(NMe₂) + OH*", "doubts": ["Some of these results are doubtful; see the notes after them."], "reaction_energy_with_the_by_product_in_the_gas_eV": {"r²SCAN+rVV10": 0.86, "rev-vdW-DF2": 0.68, "optB88-vdW": 0.64, "spread": "0.22 eV (26%)"}, "the_same_with_the_product_settled_to_a_lower_form_which_the_rates_do_not_use_eV": {"r²SCAN+rVV10": 0.73, "rev-vdW-DF2": 0.61, "optB88-vdW": 0.6, "spread": "0.13 eV (18%)"}, "vibrations": "calculated", "log10_rate_per_molecule_per_second": {"r²SCAN+rVV10": [-1.7, -0.8, -0.2], "rev-vdW-DF2": [-3.2, -2.1, -1.3], "optB88-vdW": [-2.2, -1.3, -0.6], "spread": [1.3, 1.1]}, "notes_on_the_results": {"doubts": ["The layer is crowded, in that its weakest molecule gains 0.4 eV less than a lone one in r²SCAN+rVV10. Any one molecule's loss can relieve that, so a fast loss may only thin the layer."]}}}, "HfO₂": {"height_Å": 3.5, "bonds_to_the_face": {"Si–O": {"for_each_molecule": 1.0, "mean_Å": 1.66}}, "share_of_the_face_hidden_from_above": 0.76, "widest_opening_from_above_Å": 3.5, "widest_opening_with_one_missing_Å": 5.1, "face's_protons_left_in_the_cell": {"O–H": 5}, "energy_of_adding_the_first_eV": {"r²SCAN+rVV10": -1.02, "rev-vdW-DF2": -0.89, "optB88-vdW": -1.01, "HSE06-D3(BJ)": -1.08, "ωB97M-V": -1.03, "spread": "0.19 eV (19%)"}, "loss_by_heat": {"equation": "C₃H₉OSi* + H* → C₃H₁₀OSi", "note": "In r²SCAN+rVV10 its top is crossed far faster than this, and the rate is set by the escape of what leaves.", "reaction_energy_with_the_by_product_adsorbed_eV": {"r²SCAN+rVV10": 0.79, "rev-vdW-DF2": 0.72, "optB88-vdW": 0.72, "HSE06-D3(BJ)": 0.78, "ωB97M-V": 0.82, "spread": "0.10 eV (13%)"}, "reaction_energy_with_the_by_product_in_the_gas_eV": {"r²SCAN+rVV10": 2.28, "rev-vdW-DF2": 2.02, "optB88-vdW": 2.25, "HSE06-D3(BJ)": 2.31, "ωB97M-V": 2.36, "spread": "0.34 eV (15%)"}, "vibrations": "calculated", "log10_rate_per_molecule_per_second": {"r²SCAN+rVV10": [-7.8, -2.8, 0.5], "rev-vdW-DF2": [-4.7, -0.3, 2.6], "optB88-vdW": [-7.4, 0.8], "HSE06-D3(BJ)": [-8.2, -3.1, 0.3], "ωB97M-V": [-8.7, -3.6, -0.1]}}, "loss_by_H₂O": {"equation": "C₃H₉OSi* + H₂O → C₃H₁₀OSi + OH*", "reaction_energy_with_the_by_product_in_the_gas_eV": {"r²SCAN+rVV10": 0.47, "rev-vdW-DF2": 0.45, "optB88-vdW": 0.6, "HSE06-D3(BJ)": 0.62, "ωB97M-V": 0.55, "spread": "0.17 eV (36%)"}, "vibrations": "calculated", "log10_rate_per_molecule_per_second": {"r²SCAN+rVV10": [0.6, 1.0, 1.1], "rev-vdW-DF2": [0.1, 0.3, 0.5], "optB88-vdW": [0.1, 0.5, 0.7], "HSE06-D3(BJ)": [-0.7, -0.3, 0.0], "ωB97M-V": [-0.4, 0.3, 0.5], "spread": [1.3, 1.3, 1.1]}}}}, "precursor_on_a_full_layer": {"Ru(0001)": {"note": "These take the layer as given, though r²SCAN+rVV10 doesn't show it to stay at 150 or 250 or 350 °C.", "cell": "1.57 nm², with 163 atoms in the slab and its layer, 2×2 k-points and a cutoff of 510 eV", "doubts": ["Some of these results are doubtful; see the notes after them."], "whole_molecule": {"held_by": "no bond or hydrogen bond, going by distances", "shortest_distances_Å": {"its Cl to an inhibitor's H": 2.91}, "height_of_its_Hf_above_the_undisturbed_layer's_highest_heavy_atom_Å": 2.4, "bader_charge_of_the_bound_molecule_e": -0.01, "binding_energy_eV": {"r²SCAN+rVV10": -0.5, "rev-vdW-DF2": -0.45, "optB88-vdW": -0.64, "spread": "0.19 eV (38%)"}, "vibrations": "estimated", "desorption": {"log10_rate_constant_per_second": {"r²SCAN+rVV10": ["at once", "at once", "at once"], "rev-vdW-DF2": ["at once", "at once", "at once"], "optB88-vdW": [11.4, 12.7, "at once"]}}}, "other_reactions": [{"equation": "[C₅H₁₄NSi]* + HfCpCl₃ → Cl* + [C₅H₁₄NSi]Hf(C₅H₅)Cl₂*, where the inhibitor's group is in square brackets", "doubts": ["Some of these results are doubtful; see the notes after them."], "notes_on_the_results": {"doubts": ["At 250 °C its product mostly falls back.", "Its saddle wasn't followed down to the reactants and the products."]}}], "notes_on_the_results": {"doubts": ["The whole precursor also has a lower state between the inhibitors. In r²SCAN+rVV10 it lies at -1.33 eV from the gas, and a held structure on that way in at -0.09. The rates don't wait in it, and so may be too high where it's cool."]}}, "HfO₂": {"note": "These take the layer as given, though r²SCAN+rVV10 doesn't show it to stay at 350 °C.", "cell": "1.19 nm², with 141 atoms in the slab and its layer, 1×1 k-points and a cutoff of 540 eV", "not_searched": ["The clean face's reaction HfCpCl₃ → Hf(C₅H₅)Cl₂* + Cl* wasn't searched here."], "whole_molecule": {"held_by": "no bond or hydrogen bond, going by distances", "shortest_distances_Å": {"its Cl to the face's H": 2.74}, "height_of_its_Hf_above_the_undisturbed_layer's_highest_heavy_atom_Å": 0.1, "bader_charge_of_the_bound_molecule_e": 0.0, "binding_energy_eV": {"r²SCAN+rVV10": -0.76, "rev-vdW-DF2": -0.63, "optB88-vdW": -0.93, "HSE06-D3(BJ)": -0.94, "ωB97M-V": -0.88, "spread": "0.31 eV (41%)"}, "vibrations": "estimated", "desorption": {"log10_prefactor_per_second_at_250_C": 17.8, "log10_rate_constant_per_second": {"r²SCAN+rVV10": [10.1, 11.6, 12.5], "rev-vdW-DF2": [11.5, 12.7, "at once"], "optB88-vdW": [8.0, 9.8, 11.1], "HSE06-D3(BJ)": [7.9, 9.8, 11.1], "ωB97M-V": [8.6, 10.4, 11.6], "spread": [3.6, 2.9, null]}}}, "other_reactions": [{"equation": "O–H* + HfCpCl₃ → O–HfCl₃* + CpH", "doubts": ["Some of these results are doubtful; see the notes after them."], "r²SCAN+rVV10": {"reaction_energy_with_the_by_product_in_the_gas_eV": -0.5}, "notes_on_the_results": {"doubts": ["Its product is a lower form that another search met, perhaps at another place, and no path to that form was searched."]}}, {"equation": "O–[C₃H₉Si]* + HfCpCl₃ → O–Hf(C₅H₅)Cl₂* + [C₃H₉Si]Cl, where the inhibitor's group is in square brackets", "r²SCAN+rVV10": {"reaction_energy_with_the_by_product_in_the_gas_eV": 0.08}}]}}, "precursor_on_a_layer_with_one_molecule_missing": {"Ru(0001)": {"note": "These take the layer as given, though r²SCAN+rVV10 doesn't show it to stay at 150 or 250 or 350 °C.", "cell": "1.57 nm², with 142 atoms in the slab and its layer, 2×2 k-points and a cutoff of 510 eV", "not_searched": ["No further reaction was searched, since in the learned potential the precursor reacts freely with the face itself."], "whole_molecule": {"held_by": "bonding of its Hf to the face's Ru and bonding of its Cl to the face's Ru", "shortest_distances_Å": {"its Cl to the face's Ru": 2.44, "its Hf to the face's Ru": 2.59}, "height_of_its_Hf_above_the_undisturbed_layer's_highest_heavy_atom_Å": -2.2, "bader_charge_of_the_bound_molecule_e": -0.41, "binding_energy_eV": {"r²SCAN+rVV10": -2.84, "rev-vdW-DF2": -2.38, "optB88-vdW": -2.46, "spread": "0.46 eV (16%)"}, "vibrations": "estimated", "desorption": {"log10_prefactor_per_second_at_250_C": 18.6, "log10_rate_constant_per_second": {"r²SCAN+rVV10": [-14.2, -7.9, -3.7], "rev-vdW-DF2": [-8.8, -3.5, 0.0], "optB88-vdW": [-9.7, -4.3, -0.6], "spread": [5.4, 4.4, 3.7]}}}, "fastest_reaction_by_r²SCAN+rVV10_at_250_C": {"equation": "HfCpCl₃ → Hf(C₅H₅)Cl₂* + Cl*", "doubts": ["Some of these results are doubtful; see the notes after them."], "sort": "scission of its Hf–Cl bond", "lengths_at_its_top_Å": {"Hf–Cl, parting": 3.16}, "reaction_energy_eV": {"r²SCAN+rVV10": -2.87, "rev-vdW-DF2": -2.38, "optB88-vdW": -2.5, "spread": "0.49 eV (17%)"}, "vibrations": "estimated", "log10_prefactor_per_second_at_250_C": 12.8, "notes_on_the_results": {"doubts": ["By r²SCAN+rVV10 at 250 °C its product mostly falls back, so its rate rests on the assumed further step, and would be higher if that is quicker, as when its parts move apart on the metal or one of them desorbs.", "Its saddle wasn't followed down to the reactants and the products."]}}}, "HfO₂": {"note": "These take the layer as given, though r²SCAN+rVV10 doesn't show it to stay at 350 °C.", "cell": "1.19 nm², with 129 atoms in the slab and its layer, 1×1 k-points and a cutoff of 540 eV", "doubts": ["Some of these results are doubtful; see the notes after them."], "not_searched": ["The clean face's reaction HfCpCl₃ → Hf(C₅H₅)Cl₂* + Cl* wasn't searched here."], "whole_molecule": {"held_by": "bonding of its Hf to the face's O and bonding of its Cl to the face's Hf", "shortest_distances_Å": {"its Cl to the face's Hf": 2.7, "its Hf to the face's O": 2.1}, "height_of_its_Hf_above_the_undisturbed_layer's_highest_heavy_atom_Å": -2.8, "bader_charge_of_the_bound_molecule_e": -0.11, "binding_energy_eV": {"r²SCAN+rVV10": -1.28, "rev-vdW-DF2": -0.96, "optB88-vdW": -1.33, "HSE06-D3(BJ)": -1.51, "ωB97M-V": -1.53, "spread": "0.57 eV (45%)"}, "vibrations": "estimated", "desorption": {"log10_prefactor_per_second_at_250_C": 19.0, "log10_rate_constant_per_second": {"r²SCAN+rVV10": [5.0, 7.7, 9.5], "rev-vdW-DF2": [8.9, 10.9, 12.2], "optB88-vdW": [4.4, 7.2, 9.1], "HSE06-D3(BJ)": [2.3, 5.5, 7.7], "ωB97M-V": [2.0, 5.3, 7.5], "spread": [6.9, 5.6, 4.7]}}}, "fastest_reaction_by_r²SCAN+rVV10_at_250_C": {"equation": "O–H* + HfCpCl₃ → O–Hf(C₅H₅)Cl₂* + HCl", "doubts": ["Some of these results are doubtful; see the notes after them."], "sort": "exchange of its Cl with the face's O–H", "lengths_at_its_top_Å": {"O–H, parting": 1.42, "H–Cl, forming": 1.41, "Hf–O, forming": 2.01}, "reaction_energy_with_the_by_product_in_the_gas_eV": {"r²SCAN+rVV10": -0.05, "rev-vdW-DF2": 0.02, "optB88-vdW": -0.23, "HSE06-D3(BJ)": -0.35, "ωB97M-V": -0.16, "spread": "0.37 eV"}, "desorption_barrier_of_the_by_product_eV": {"r²SCAN+rVV10": 0.21, "rev-vdW-DF2": 0.11, "optB88-vdW": 0.2, "HSE06-D3(BJ)": 0.18, "ωB97M-V": 0.17, "spread": "0.10 eV (48%)"}, "vibrations": "calculated and estimated", "log10_prefactor_per_second_at_250_C": 13.2, "notes_on_the_results": {"doubts": ["Other bonds changed too, or an inhibitor was pushed up, and the energies include that."]}}, "other_reactions": [{"equation": "O–H* + HfCpCl₃ → O–HfCl₃* + CpH", "doubts": ["Some of these results are doubtful; see the notes after them."], "r²SCAN+rVV10": {"reaction_energy_with_the_by_product_in_the_gas_eV": -0.4}, "notes_on_the_results": {"doubts": ["Other bonds changed too, or an inhibitor was pushed up, and the energies include that."]}}, {"equation": "O–[C₃H₉Si]* + HfCpCl₃ → O–Hf(C₅H₅)Cl₂* + [C₃H₉Si]Cl, where the inhibitor's group is in square brackets", "doubts": ["Some of these results are doubtful; see the notes after them."], "r²SCAN+rVV10": {"reaction_energy_with_the_by_product_in_the_gas_eV": -0.18}, "notes_on_the_results": {"doubts": ["Other bonds changed too, or an inhibitor was pushed up, and the energies include that."]}}], "notes_on_the_results": {"doubts": ["A proton of the surface has already moved in the bound state, from which no path was searched, so a barrier from it is an upper limit, and a rate that waits on it a lower one.", "Other bonds changed too, or an inhibitor was pushed up, and the energies include that."]}}}, "comparison": {"about": "These are calculated steps on ideal slabs, and no forecast of whether or where a film grows, even where the methods agree. A rule that we built on such steps called 22 of 50 published cases of selective deposition rightly (44%), where always saying “no selectivity” gets 25. What follows comes from the same states as the rates above. The precursor's uptake is how often an empty site gains it for at least a second. Where the bound molecule stays that long, every collision is assumed to count, less any that a calculated saddle before that state turns back. Otherwise it's the collisions times the chance of its likeliest reaction that leaves its central atom there. It has a range where a product can fall back or carry that atom off, or where the whole molecule, if it ignored its neighbours, would fill most sites but leaves within a second, as the further step that uses that state up takes a second or no time. Where r²SCAN+rVV10 has a by-product leave within that second, its calculated exit is the further step, and gives no range. By our own criterion the inhibitor stays where a lone molecule takes the layer's form within 100 s at 100 Pa, and then can't return to the gas within a second. A form that loses an H to a metal, or an acidic one to a bare metallic nitride's N or a metal's adsorbed O (whose hop to the metal is assumed), stays instead unless it's over 0.2 eV uphill in free energy, with that H adsorbed or gone as H₂ at 0.1 Pa, and always where we lack the H's energy. The layer is then taken to be complete, unless heat removes one of its molecules, or takes one over the top of a scission on a metal (other than a β hydrogen's), within a second, which may only thin it, and the precursor then has no rate. Nor has it where a form that wouldn't last crosses such a top, or loses one of two fragments other than H, sooner than it returns to the gas. Otherwise, where no form stays the surface is taken to be clean, though a few molecules may still break there, and where only another form does, whose layer wasn't calculated, the precursor has no rate. A layer is full by our own cut-off on what a further molecule gains, and a missing molecule's site is as it was before the inhibitor came. Further bonds, cross-links and reactions of a molecule's leftover ligands are left out, and only a few sorts of loss were searched. A form that has given off a by-product is assumed not to return, though on a hydroxylated oxide it might, by taking a neighbouring OH's proton.", "the_inhibitor's_fate": {"Ru(0001)": {"note": "These leave out a possible way of decomposing, which wasn't searched.", "r²SCAN+rVV10": ["thins or decomposes", "thins or decomposes", "thins or decomposes"], "rev-vdW-DF2": ["thins or decomposes", "thins or decomposes", "thins or decomposes"], "optB88-vdW": ["thins or decomposes", "thins or decomposes", "thins or decomposes"]}, "HfO₂": {"r²SCAN+rVV10": ["stays", "stays", "thins or decomposes"], "rev-vdW-DF2": ["stays", "stays", "thins or decomposes"], "optB88-vdW": ["stays", "stays", "thins or decomposes"], "HSE06-D3(BJ)": ["stays", "stays", "thins or decomposes"], "ωB97M-V": ["stays", "stays", "stays"]}}, "log10_of_the_precursor's_uptake_on_Ru(0001)_over_that_on_HfO₂": {"without the inhibitor": {"r²SCAN+rVV10": [0.0, 0.0, 0.0], "rev-vdW-DF2": [0.0, 0.0, 0.0], "optB88-vdW": [0.0, 0.0, 0.0], "spread": [0.0, 0.0, 0.0]}}, "at_250_C": {"the inhibitor": "By r²SCAN+rVV10, on Ru(0001) the inhibitor thins or decomposes, and on HfO₂ it stays. On Ru(0001) heat breaks up a better-held molecule of the layer in very roughly 10^-11 s (C₅H₁₄NSi* → CH₂* + C₄H₁₂NSi*, -0.7 eV), though its fragments may rejoin. What that leaves can differ from the calculated gap. On Ru(0001) H₂O removes a better-held molecule of the layer in about 10^1 s (C₅H₁₄NSi* + H₂O → SiMe₃(NMe₂) + OH*, +0.9 eV), which may only thin it, as it's crowded. What that leaves can differ from the calculated gap. On HfO₂ heat removes a better-held molecule of the layer in about 10^3 s (C₃H₉OSi* + H* → C₃H₁₀OSi, +2.3 eV). What that leaves can differ from the calculated gap. On HfO₂ H₂O removes a better-held molecule of the layer in about 10^-1 s (C₃H₉OSi* + H₂O → C₃H₁₀OSi + OH*, +0.5 eV). What that leaves can differ from the calculated gap. On HfO₂ one more molecule would still lower the free energy, by about 0.8 eV, so a real layer is probably denser, and may block better. The film's own surface is like HfO₂, so in this model further doses of the inhibitor would fare on the film as they do there.", "without the inhibitor": "By r²SCAN+rVV10, on Ru(0001) the precursor binds by 3.6 eV and stays, and is assumed to be taken up at every collision, which is an upper limit, as any barrier on its way in is left out. On Ru(0001) its bound state already has a bond far longer than in the gas, and so is partly reacted. On HfO₂ the precursor binds by 2.4 eV and stays, and is assumed to be taken up at every collision, which is an upper limit, as any barrier on its way in is left out. Its calculated uptake is within tenfold on the two by all 3 methods. It's over 1 s⁻¹ on both by all 3 methods."}}, "run_times": {"about": "Measured hours of all the calculations that this pair draws on, most of which other records share. A card is a GPU.", "programs": ["dft", "dft", "PET-MAD-S 1.6.0", "dft-python", "simple-dftd3 1.7"], "r²SCAN+rVV10": {"core_hours": 2079.87}, "rev-vdW-DF2": {"core_hours": 231.81}, "optB88-vdW": {"core_hours": 238.93}, "HSE06-D3(BJ)": {"core_hours": 81.19, "card_hours": 0.25}, "ωB97M-V": {"core_hours": 268.69, "card_hours": 0.56}, "searches, and other runs": {"core_hours": 815.88, "card_hours": 0.34}}}